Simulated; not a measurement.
{"formula": "Sc2SiS", "space_group": "Cmcm", "property": "relaxed structure and formation energy", "method": {"name": "r²SCAN", "program": "dft", "known_error": "On compounds other than oxides and halides in our tests, it missed measured formation enthalpies by 0.06 eV per atom and volumes by 1.6% on average. Its competing phases and elements may have used any of our builds. Put on one zero, their energies agreed within 0.13 meV per atom in nine of ten, but about one magnetic run in fifty ended in another state."}, "notes": ["A learned potential took the relaxation's first steps, and DFT finished it. No distortion of lower symmetry was looked for, except any that an order of spins or orbitals brings, so the crystal may be unstable against one.", "The hull is built from a list of measured and predicted phases of these elements, in the same method. Most of those were relaxed by a learned potential and then loosely by DFT, which in a few left the potential's cell as it was.", "In our tests the cohesive energies of 22 transition metals missed by 0.4 eV per atom on average, and a compound carries its elements' errors in proportion.", "The states at the Fermi level are averaged over about 0.1 eV.", "A label such as Sc1 counts that element's sites, in the structure's order.", "The formation energy is relative to hcp Sc (ferromagnetic in r²SCAN, unlike the real metal; the moments lower that metal by about 40 meV per Sc atom), diamond Si and orthorhombic S₈.", "Our list of phases has no other structure of this formula, so none was compared."], "structure": {"cell": {"a": 3.81, "b": 20.342, "c": 3.697}, "sites": [["Sc", "4c", 0, 0.0663, 0.25], ["Sc", "4c", 0, 0.3228, 0.25], ["Si", "4c", 0, 0.4586, 0.25], ["S", "4c", 0, 0.1918, 0.25]], "relaxed_in": "r²SCAN", "before_relaxation": {"source": "a calculated one from the Alexandria database", "space_group": "Cmcm", "cell": {"a": 3.818, "b": 20.372, "c": 3.696}, "sites": [["Sc", "4c", 0, 0.0664, 0.25], ["Sc", "4c", 0, 0.3221, 0.25], ["Si", "4c", 0, 0.4587, 0.25], ["S", "4c", 0, 0.1918, 0.25]]}}, "values": {"formation_energy_eV_per_atom": -1.501, "energy_above_hull_meV_per_atom": 0, "cohesive_energy_eV_per_atom": 5.42, "band_gap_eV": 0.0, "states_at_fermi_level_per_eV_per_atom": 0.44, "unenhanced_sommerfeld_coefficient_mJ_per_K2_per_mol_of_atoms": 1.04, "density_g_per_cm3": 3.48, "volume_Å3_per_atom": 17.91, "magnetic_order": "none", "dimensions_of_bonding": 3, "is_polar": false, "nearest_neighbours_Å": {"Si–Si": 2.5, "Sc–S": 2.55}, "neighbours": {"Sc1": "1 S at 2.55 Å, 6 Si (4 at 2.70 and 2 at 2.90 Å) and 6 Sc (2 at 3.27 and 4 at 3.48 Å)", "Sc2": "5 S (1 at 2.66 and 4 at 2.67 Å), 1 Si at 2.76 Å and 6 Sc (4 at 3.48 and 2 at 3.70 Å)", "Si": "2 Si at 2.50 Å and 7 Sc (4 at 2.70, 1 at 2.76 and 2 at 2.90 Å)", "S": "6 Sc (1 at 2.55, 1 at 2.66 and 4 at 2.67 Å) [SSc₆ octahedron, angles 84 to 96°]"}, "lowest_mixture_of_other_formulas": [{"formula": "Sc4SiS3", "space_group": "I4/mmm", "share_of_atoms": 0.667, "formation_energy_eV_per_atom": -1.817, "structure_is_by_analogy": true}, {"formula": "ScSi", "space_group": "Cmcm", "share_of_atoms": 0.333, "formation_energy_eV_per_atom": -0.87, "structure_is_from": "the Materials Project"}], "energy_above_that_mixture_meV_per_atom": 0}, "notes_on_the_results": {"notes": ["Through its 1 S, Sc1 shares corners with 5 Sc (Sc–S–Sc 84 to 180°). Through its 5 S, Sc2 shares edges with 8 Sc, and corners with 9 Sc (Sc–S–Sc 84 to 180°). That count leaves out Si.", "The relaxed crystal is itself among the listed phases, one from Alexandria.", "No lower state came from starting with parallel or opposed spins."]}, "run_times": {"relaxation_and_ground_state": ["The learned potential PET-MAD, first guess at the structure, which DFT may not use (8 atoms): 12 s on 4 vCPUs (Intel Xeon).", "r²SCAN single point, 10 runs (8 atoms): from 6 s (60 k-points, spin-polarised) to 37 s (270 k-points, spin-polarised, light settings) on 4 vCPUs, summing to 2.4 min.", "r²SCAN single point, 3 runs (16 atoms, spin-polarised, light settings): from 9 s to 10 s (both of those: 120 k-points) on 16 vCPUs (AMD EPYC), summing to 28 s.", "r²SCAN relaxation (8 atoms, 288 k-points, 7 steps): 9 s on 16 vCPUs (AMD EPYC).", "r²SCAN single point with band energies (8 atoms, 280 k-points, bands at 280 k-points): 7 s on 16 vCPUs (AMD EPYC).", "Together these used 22 vCPU-minutes."]}}